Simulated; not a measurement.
{"formula": "Mn3SnN", "space_group": "Pm-3m", "property": "phonon-limited electrical resistivity", "method": {"name": "An attempt at harmonic phonons and their coupling to each spin's electrons by linear response in PBEsol, without spin–orbit coupling, and then at the Boltzmann equation with the spins held as they came out, whose result our own script scales to the converged plasma energies", "program": "dft"}, "notes": ["Magnons and disorder of the spins are left out. They add to the resistivity and mix the two spins' currents, the more so the nearer the ordering temperature is, which isn't calculated here.", "These numbers are for spins that are held in order, which can itself make directions differ. If the real crystal orders only below 300 K, or not at all, then at 300 K its current isn't polarised, and any disordered moments may scatter more than the phonons do.", "It's in PBEsol since we don't run r²SCAN's linear response on magnets.", "The remaining notes are on the crystal's structure and ground state.", "A non-collinear magnetic order, of which none was calculated, may be lower.", "r²SCAN can give a metal moments that are too large, or that the real one lacks, and can choose the wrong order.", "r²SCAN's large moments on Mn made several metals' volumes over 5% too large in our tests."], "caution": "Some of these results are doubtful; see the notes after them.", "values": {"resistivity_300K_microohm_cm": null}, "structure": {"cell": {"a": 4.087}, "sites": [["Mn", "3c", 0, 0.5, 0.5], ["Sn", "1a", 0, 0, 0], ["N", "1b", 0.5, 0.5, 0.5]], "relaxed_in": "r²SCAN", "starting_structure": "a calculated one from the Materials Project"}, "measured": ["The measured Néel temperature is 475 K, below which the lattice is tetragonally distorted, by neutron diffraction, on a powder (quoted by Rimmler, thesis, 2024)."], "ground_state": {"method": "r²SCAN", "program": "dft", "energy_above_hull_meV_per_atom": 0, "magnetic_order": "antiferromagnetic", "kind_of_order_is_decided_in_this_method": false}, "notes_on_the_results": {"notes": ["No value is given. PBEsol loses or turns 62% of its moments, so the response would be of another state than the ground state's. Either state may be the real one.", "The run's numbers follow all the same. They may be far off.", "The DFT code relaxed the crystal again in PBEsol, starting from the ground state's magnetic order, where its volume is 17.2% smaller. The moments within its atoms' spheres are 62% below the ground state's. Linear response gave its harmonic phonons and their coupling to each spin's electrons, on a mesh that stands for a supercell 13 Å wide.", "With the spins held as they came out, the Boltzmann equation gives a perfect crystal 94.6 μΩ cm from phonons at 300 K, as the inverse of its mean conductivity. Its principal values are 93.1, 93.1 and 97.7. The mean free path, weighted by the current, is 1.75 nm. That is so short that a real crystal's resistivity would begin to saturate.", "Carriers, in PBEsol: those of each spin have a plasma energy of 1.82 eV and 0.48 states per eV per atom, with λ = 0.53 and λ_tr = 0.59. λ_tr counts each collision by how much it turns the current.", "The two spins conduct alike along every direction, so the current isn't polarised.", "By Drude's formula, the resistivity is scaled from the plasma energies on the Fermi surface's mesh to the converged ones. On half as many points along each axis of that mesh, it differs by up to 2%. For any spin that carries much of the current, the full mesh's density of states is within 3% of the converged one. The phonons' own mesh wasn't refined. At q = (0.24, 0.24, 0.24) and q = (0.25, 0.25, −0.26) in the reciprocal axes of the cell that is given, where a distortion would double the magnetic cell, the phonons are merely interpolated, so an instability there could be missed.", "The remaining notes are on the crystal's structure and ground state.", "The magnetic order is undecided, since the lowest states are too close to rank with confidence.", "In its magnetic order, a distortion strains the crystal by up to 2.7%, which is averaged out in the structure that is given."], "on_the_method": {"known_error": "It leaves out magnons and disorder of the spins, and in our tests it gave 0.24 to 0.79 times the measured resistivities of seven magnets that are ordered at 300 K, and Fe's current a polarisation of 21%, against 77% measured in a film (arXiv:2412.20531). Those runs had passed the checks that this one failed."}}, "run_times": {"this_property": ["PBEsol single point, 2 runs (10 atoms, spin-polarised): 12 s (4×4×4 k-mesh) and 23 s (9×9×9 k-mesh) on 4 vCPUs (Intel Xeon).", "PBEsol relaxation, 2 runs (10 atoms, 7×7×7 k-mesh, spin-polarised): 5 s (2 steps) and 12 s (8 steps) on 16 vCPUs.", "PBEsol DFPT electron–phonon coupling with its ground state and Boltzmann resistivity (10 atoms, 432 k-points, 16-point q-mesh, 8,192-point fine k- and q-mesh, spin-polarised): 59 min on 60 vCPUs (Intel Xeon).", "Together these used 59 vCPU-hours."]}}